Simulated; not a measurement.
{"formula": "CaCl2", "space_group": "Pnnm", "property": "orbital make-up of the electronic states", "method": {"name": "r²SCAN+rVV10, with Löwdin's projections of the states", "program": "our DFT code", "known_error": "In our tests on 61 crystals, our DFT code and VASP agreed within 0.05 eV on a centre and 1 point on a share nine times in ten, but another choice of orbitals often changes a share by 10 to 60% of itself, and typically moves a centre by 0.1 eV, or by 0.3 for an early metal's d and 0.7 for a metal's p."}, "notes": ["Our DFT code projects the states on free atoms' orbitals, made orthogonal by Löwdin's method, and our own script averages over energy, so counts and shares are approximate.", "A shell's centre is the mean energy of the middle 80% of its filled states, over all its element's atoms, and its marks are the means around their 10% and 90% points. Its count includes its share of the bonds, so a formally empty shell has one too.", "Energies are from the valence-band top, and states are counted down to −17 eV. A shell may have gaps between its marks, so its centre is a mean and needn't be a level. Weight in a distant band can pull a mark far out, and the centre too.", "The shares of the highest filled and the lowest empty state are means over any states that are degenerate with them. Those within 0.3 eV can differ, since a flatter band nearby can outweigh that state.", "The rest of the states lies in shells that aren't named, such as most elements' outer s, or in no orbital, as between the atoms. Most metals' empty p shells aren't projected on, so their neighbours' counts and shares take in part of that weight.", "The empty d shell of Ca is projected on for the shares, and not for the counts.", "The d shell of Ca is wide enough to take in part of the neighbours' states, so its weight in the filled states can be too high.", "The remaining notes are on the crystal's structure and ground state.", "A real form can lie above another if it is made at high pressure or temperature. DFT can also misrank two forms, as r²SCAN puts rutile above anatase, and hcp Co above bcc.", "The gap of a halide in r²SCAN+rVV10 is typically 25 to 35% too narrow, by our tests."], "caution": "The crystal's structure or ground state is in some doubt; see the notes after the results.", "values": {"filled_shells": {"Cl 3p": {"electrons_per_atom": 5.8, "centre_eV": -1.07, "lower_mark_eV": -2.0, "upper_mark_eV": -0.2}}, "shares_within_0.3_eV_of_the_valence_band_top_percent": {"Cl 3p": 98, "Ca 3d": 2, "the rest": 1}, "shares_within_0.3_eV_of_the_conduction_band_bottom_percent": {"Ca 3d": 84, "Cl 3p": 3, "the rest": 14}, "shares_of_the_highest_filled_state_percent": {"Cl 3p": 100}, "shares_of_the_lowest_empty_state_percent": {"Ca 3d": 82, "Cl 3p": 2, "the rest": 16}}, "structure": {"cell": {"a": 6.16, "b": 6.463, "c": 4.124}, "sites": [["Ca", "2a", 0, 0, 0], ["Cl", "4g", 0.2628, 0.3402, 0]], "relaxed_in": "r²SCAN+rVV10", "starting_structure": "a measured one from the Crystallography Open Database"}, "ground_state": {"method": "r²SCAN+rVV10", "program": "our DFT code", "energy_above_hull_meV_per_atom": 10, "magnetic_order": "none"}, "notes_on_the_results": {"notes": ["The remaining notes are on the crystal's structure and ground state.", "The crystal lies 10 meV per atom above another structure of this formula, one built by analogy in space group Pbca."]}, "run_times": {"this_property": ["Our DFT code, r²SCAN+rVV10 single point with density of states, 2 runs (6 atoms, 96 k-points, 1,134-point k-mesh for the density of states): 7 to 13 s each on 16 vCPUs (AMD EPYC).", "Of these, the runs added for the analysis of the shells (methods run: r²SCAN+rVV10) used 3.5 vCPU-minutes.", "Of these, the runs added for the analysis of the band edges (methods run: r²SCAN+rVV10) used 1.9 vCPU-minutes.", "A calculation may also rest on runs that weren't added for it."]}}